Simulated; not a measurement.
{"formula": "Li5Mn3O8", "space_group": "P1", "property": "relaxed structure and formation energy", "method": {"name": "r²SCAN+U (U = 1.7 eV on Mn)", "program": "dft", "known_error": "On oxides and halides with a U in our tests, it missed measured formation enthalpies by 0.03 eV per atom and volumes by 1% on average. Its competing phases and elements may have used any of our builds. Put on one zero, their energies agreed within 0.13 meV per atom in nine of ten, but about one magnetic run in fifty ended in another state."}, "notes": ["A learned potential took the relaxation's first steps, and DFT finished it. No distortion of lower symmetry was looked for, except any that an order of spins or orbitals brings, so the crystal may be unstable against one.", "The hull is built from a list of measured and predicted phases of these elements, in the same method. Most of those were relaxed by a learned potential and then loosely by DFT, which in a few left the potential's cell as it was.", "The energies of the metals with a U, and of O₂, F₂ and Cl₂, each have a shift that is fitted to measured formation enthalpies.", "A label such as Li1 counts that element's sites, in the structure's order.", "The formation energy is relative to bcc Li, Mn's fitted energy and O₂'s fitted energy.", "The relaxed crystal is itself among the listed phases, one from the Materials Project.", "Its gap is called direct or indirect in the zone of the magnetic cell, which is twice as large as the crystal's primitive cell and folds its bands.", "In our tests on oxides, the gap in r²SCAN with a U missed measured ones by 0.5 eV on average, and was about as often too wide as too narrow.", "r²SCAN+U can choose the wrong magnetic order, or give one to a crystal that really has none."], "caution": "Some of these results are doubtful; see the notes after them.", "values": {"formation_energy_eV_per_atom": -2.162, "energy_above_hull_meV_per_atom": 30, "band_gap_eV": 1.23, "gap_is_direct": false, "least_direct_gap_eV": 1.46, "density_g_per_cm3": 4.0, "volume_Å3_per_atom": 8.51, "magnetic_order": "antiferromagnetic", "kind_of_order_is_decided_in_this_method": true, "net_moment_μB_per_formula_unit": 0.0, "dimensions_of_bonding": 3, "is_polar": true, "nearest_neighbours_Å": {"Mn–O": 1.85, "Li–O": 1.94}, "neighbours": {"Li1, Li2 and Li5": "6 O at 2.00 to 2.16 Å [LiO₆ octahedron, angles 80 to 101°]", "Li3": "6 O at 2.06 to 2.31 Å [LiO₆ octahedron, uneven bonds, angles 79 to 98°]", "Li4": "6 O (5 at 1.94 to 2.14 and 1 at 2.46 Å) [LiO₆ octahedron, uneven bonds, angles 83 to 97°]", "Mn1 and Mn3": "6 O at 1.85 to 1.99 Å [MnO₆ octahedron, angles 83 to 95°]", "Mn2": "6 O at 1.92 to 2.23 Å [MnO₆ octahedron, uneven bonds, angles 80 to 98°]", "O1, O2, O5 and O6": "2 Mn at 1.89 to 1.94 Å and 4 Li at 1.99 to 2.21 Å", "O3": "3 Mn (1 at 1.93, 1 at 1.97 and 1 at 1.99 Å) and 3 Li (1 at 2.14, 1 at 2.15 and 1 at 2.31 Å)", "O4": "2 Mn at 1.85 and 2.14 Å and 4 Li at 1.94 to 2.06 Å", "O7": "2 Mn at 1.91 and 1.94 Å and 4 Li (3 at 2.01 to 2.12 and 1 at 2.46 Å)", "O8": "3 Mn (1 at 1.88, 1 at 1.97 and 1 at 2.23 Å) and 3 Li (1 at 2.04, 1 at 2.11 and 1 at 2.20 Å)"}, "shortest_distances_of_other_pairs_Å": {"Li–Li": 2.74, "Li–Mn": 2.8, "Mn–Mn": 2.84}, "lowest_mixture_of_other_formulas": [{"formula": "Li2MnO3", "space_group": "C2/m", "share_of_atoms": 0.75, "formation_energy_eV_per_atom": -2.198}, {"formula": "LiMnO2", "space_group": "P2_1/c", "share_of_atoms": 0.25, "formation_energy_eV_per_atom": -2.177, "structure_is_by_analogy": true}], "energy_above_that_mixture_meV_per_atom": 30}, "structure": {"cell": {"a": 4.915, "b": 4.999, "c": 5.846, "alpha": 91.32, "beta": 91.3, "gamma": 108.51}, "sites": [["Li", "1a", 0, 0, 0], ["Li", "1a", -0.0009, 0.493, 0.7628], ["Li", "1a", 0.0022, 0.0053, 0.5312], ["Li", "1a", 0.4828, 0.9887, 0.7776], ["Li", "1a", 0.5112, 0.0043, 0.2616], ["Mn", "1a", 0.0061, 0.51, 0.2577], ["Mn", "1a", 0.5002, 0.5019, 0.5167], ["Mn", "1a", 0.5009, 0.499, 0.0037], ["O", "1a", 0.2515, 0.7334, 0.4949], ["O", "1a", 0.2535, 0.7212, 0.0289], ["O", "1a", 0.2658, 0.2902, 0.2543], ["O", "1a", 0.2664, 0.2533, 0.7848], ["O", "1a", 0.7126, 0.7245, 0.7727], ["O", "1a", 0.7522, 0.2805, 0.025], ["O", "1a", 0.7682, 0.2908, 0.4846], ["O", "1a", 0.7679, 0.7388, 0.2386]], "relaxed_in": "r²SCAN+U (U = 1.7 eV on Mn)", "before_relaxation": {"source": "a calculated one from the Alexandria database", "space_group": "P1", "cell": {"a": 5.006, "b": 5.087, "c": 5.938, "alpha": 91.17, "beta": 91.15, "gamma": 108.61}, "sites": [["Li", "1a", 0, 0, 0], ["Li", "1a", 0, 0.494, 0.7622], ["Li", "1a", 0.0013, 0.0045, 0.5316], ["Li", "1a", 0.4847, 0.9901, 0.7755], ["Li", "1a", 0.5089, 0.0037, 0.2618], ["Mn", "1a", 0.0045, 0.5088, 0.2575], ["Mn", "1a", 0.5002, 0.5018, 0.517], ["Mn", "1a", 0.5006, 0.499, 0.0046], ["O", "1a", 0.2512, 0.7323, 0.495], ["O", "1a", 0.2531, 0.7211, 0.0286], ["O", "1a", 0.2642, 0.2891, 0.2547], ["O", "1a", 0.2672, 0.2538, 0.7836], ["O", "1a", 0.7136, 0.7262, 0.7714], ["O", "1a", 0.7518, 0.2802, 0.025], ["O", "1a", 0.7654, 0.2892, 0.4859], ["O", "1a", 0.7657, 0.7372, 0.2396]]}}, "notes_on_the_results": {"notes": ["Through its 6 O, each Li shares edges with 6 to 8 Li and 4 to 6 Mn, and corners with 0 to 6 Li (Li–O–Li 165 to 174°) and 0 to 6 Mn. Through its 6 O, each Mn shares edges with 8 Li and 4 Mn, and corners with 6 Li.", "The LiMnO₂ in the mixture lies 10 meV per atom below a measured form, which is in space group Pmmn (COD 4001898).", "Another structure of this formula, one from the Materials Project in space group P-1, lies 7 meV per atom above the crystal.", "Occupations of the d shells' natural orbitals, out of 1 for each spin, with U = 1.7 eV on Mn: Mn1, majority 1.00, 0.99 × 2, 0.50, 0.48 and minority 0.33, 0.32, 0.14, 0.13, 0.12; Mn2, majority 1.00 × 2, 0.99, 0.98, 0.46 and minority 0.25, 0.17, 0.10, 0.08, 0.06; Mn3, majority 1.00 × 2, 0.99, 0.49, 0.48 and minority 0.34, 0.31, 0.15, 0.13, 0.12.", "The electrons with a U may settle in several states, and this is the lowest that a search found in this cell."]}, "run_times": {"relaxation_and_ground_state": ["The learned potential PET-OMat, first guess at the structure, which DFT may not use (16 atoms): 8 s on 4 vCPUs (AMD EPYC).", "r²SCAN+U single point, 6 runs (16 atoms, 64 k-points, spin-polarised): from 28 s (light settings) to 63 s on 4 vCPUs (Intel Xeon), summing to 3.6 min.", "r²SCAN+U single point, 31 runs (32 atoms, spin-polarised): from 7 s (32 k-points, light settings) to 72 s (160 k-points) on 16 vCPUs, summing to 8.2 min.", "r²SCAN+U search for the lowest filling of the orbitals, 2 runs (spin-polarised, light settings): 45 s (16 atoms, 3×3×3 k-mesh) and 71 s (32 atoms, 12 k-points) on 4 vCPUs (Intel Xeon).", "r²SCAN+U relaxation, 4 runs (spin-polarised): from 29 s (16 atoms, 64 k-points, 11 steps) to 82 s (32 atoms, 40 k-points, 8 steps) on 16 vCPUs (Intel Xeon), summing to 3.4 min.", "r²SCAN+U single point with band energies, 2 runs (32 atoms, 160 k-points, spin-polarised): 78 s (bands at 36 k-points) and 2.0 min (bands at 131 k-points) on 16 vCPUs (Intel Xeon).", "Together these used 4.3 vCPU-hours."]}}